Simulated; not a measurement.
{"formula": "Hf4Co3Cu", "space_group": "Pmm2", "property": "altermagnetism and spin splitting", "method": {"name": "r²SCAN", "program": "dft", "known_error": "Its classing of a given order agreed with a second analysis for all 137 antiferromagnets in our tests, so it is as sure as the calculated order and structure."}, "notes": ["The values leave out spin–orbit coupling.", "The remaining notes are on the crystal's structure and ground state.", "r²SCAN puts the magnetic metals Cr, Fe and Co too low in energy beside many of their compounds, so one that has been made can seem unstable, most of all where that element is among its competing phases.", "r²SCAN can give a metal moments that are too large, or that the real one lacks, and can choose the wrong order."], "values": {"is_altermagnet": false, "largest_spin_moment_within_a_sphere_μB": 0.89}, "structure": {"cell": {"a": 3.171, "b": 4.181, "c": 9.679}, "sites": [["Hf", "1a", 0, 0, 0], ["Hf", "1b", 0, 0.5, 0.294], ["Hf", "1c", 0.5, 0, 0.5052], ["Hf", "1d", 0.5, 0.5, 0.7771], ["Co", "1a", 0, 0, 0.7332], ["Co", "1b", 0, 0.5, 0.5581], ["Co", "1c", 0.5, 0, 0.2238], ["Cu", "1d", 0.5, 0.5, 0.0651]], "relaxed_in": "r²SCAN", "starting_structure": "a calculated one from the Alexandria database"}, "ground_state": {"method": "r²SCAN", "program": "dft", "energy_above_hull_meV_per_atom": 97, "magnetic_order": "antiferromagnetic"}, "notes_on_the_results": {"notes": ["In the calculated order, spins are opposed in all of the Co1–Co2 pairs at 2.69 Å and in none of the Co1–Co1 pairs at 3.17 Å. An element's sites are numbered as they come in the structure. The real crystal's pattern can be another.", "It isn't an altermagnet, since a translation takes one spin's atoms to the other's, which makes the two spins' bands the same at every k-point. None of the orders that were searched is one."]}}